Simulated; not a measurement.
{"formula": "MnZrNbO6", "space_group": "P4_2nm", "property": "altermagnetism and spin splitting", "method": {"name": "r²SCAN+U (U = 1.7 eV on Mn)", "program": "dft", "known_error": "Its classing of a given order agreed with a second analysis for all 137 antiferromagnets in our tests, so it is as sure as the calculated order and structure."}, "notes": ["These values belong to the calculated collinear order, which may well not be the real one, and another order would have others.", "In the calculated order, spins are opposed in half of the Mn–Mn pairs at 4.80 Å and in half at 5.72 Å. The real crystal's pattern can be another.", "The remaining notes are on the crystal's structure and ground state.", "In our tests on oxides, the gap in r²SCAN with a U missed measured ones by 0.5 eV on average, and was about as often too wide as too narrow.", "r²SCAN+U can choose the wrong magnetic order, or give one to a crystal that really has none."], "structure": {"cell": {"a": 4.797, "c": 9.214}, "sites": [["Mn", "2a", 0, 0, 0], ["Zr", "2a", 0, 0, 0.3322], ["Nb", "2a", 0, 0, 0.6651], ["O", "4c", 0.1869, 0.1869, 0.8386], ["O", "4c", 0.1896, 0.1896, 0.5119], ["O", "4c", 0.1986, 0.1986, 0.1613]], "relaxed_in": "r²SCAN+U (U = 1.7 eV on Mn)", "starting_structure": "a calculated one from the Alexandria database"}, "values": {"is_altermagnet": false, "largest_spin_moment_within_a_sphere_μB": 3.39, "best_other_order_less_best_altermagnet_meV_per_magnetic_atom": -11}, "ground_state": {"method": "r²SCAN+U", "program": "dft", "energy_above_hull_meV_per_atom": 55, "magnetic_order": "antiferromagnetic"}, "notes_on_the_results": {"notes": ["It isn't an altermagnet, since a translation takes one spin's atoms to the other's, which makes the two spins' bands the same at every k-point. Of the orders that were searched, the best altermagnet lies 11 meV per Mn higher. That compares the best order of each sort on the structure and k-points of the search's rougher runs, and so leaves out what each gains by relaxing."]}}